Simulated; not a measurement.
{"material": "VNi₂ on diamond(111)", "family": "contacts to diamond", "design": {"semiconductor": "diamond", "face": "(111)", "contact": "VNi2", "termination": null}, "name": "VNi₂ on diamond(111)", "semiconductor": "diamond", "semiconductor_face": "(111)", "contact": "VNi2", "contact_structure": "relaxed from COD 1523674", "contact_space_group": "Immm", "spin": "none, so any magnetic order is left out", "terminating_element": null, "segregated_element": null, "method": "Periodic cells of alternating semiconductor and contact, each with two interfaces and its own orientation of the contact, which takes the strain. The learned potential PET-MAD chose each cell's endings and arrangement. Our DFT code then relaxed all but the semiconductor's middle in r²SCAN (PAW, 480 eV). A barrier joins r²SCAN's Fermi level to the bulk's HSE06 band edges through the electrostatic potential in that middle, with spin–orbit coupling in the valence edge. It and the interface energy are means of the cell's two interfaces. The interface energy is against the bulk semiconductor and the strained contact, whose strain energy is the learned potential's, at the chemical potentials given, which are in the middle of any range that is left free, and against the pure element for any added atoms. That with no reservoir has each cell at the potentials that favour it least, of those that the two crystals allow. A relaxation has settled once its forces are under 0.12 eV/Å and the next step promises under 0.03 eV, or once they are under 0.35 eV/Å and two steps have gained under 0.03 eV.", "check_against_measurements": {"summary": "This method failed its comparison with measurements on such contacts. Against published hole barriers of 38 contacts on bare or terminated diamond, it was 0.62 eV off (root mean square), and 0.31 eV too high on average. The difference between two contacts or terminations was 0.66 eV off, which ties with the 0.67 eV of predicting none. Compounds and interface energies are unchecked. That comparison came before terminated faces were made to keep their order, and a rerun of most of those cases was no better. The calculated gap is 5.30 eV, against a measured 5.47 (as quoted by Baumann and Nemanich, Journal of Applied Physics 83, 2072, 1998). So these values are this method's, and aren't known to be a real contact's.", "properties": {}}, "notes": ["every interface is clean and at 0 K; the search lets the outer 3 to 4 Å of each crystal mix, which for a reactive metal can take up most or all of the contact, as that may be only 11 Å thick", "the search is short and can miss the lowest arrangement, and the barriers have no image lowering or band bending", "the k-mesh is shifted to leave out the zone's centre, so states at a band's very edge aren't sampled; a negative barrier means that the Fermi level lies in the band, and its size is rough", "VASP supplied the band edges' small steps from the k-mesh to the true extrema, and the spin–orbit shift"], "caution": "Some of these results are doubtful; see the notes after them.", "electron_barrier_eV": 3.96, "hole_barrier_eV": 1.33, "hse06_band_gap_eV": 5.3, "interface_energy_J_per_m2": 3.14, "interface_energy_with_no_reservoir_J_per_m2": 3.27, "values_are": "means over the cells", "cells_without_a_result": 0, "barrier_standard_error_eV": 0.19, "barrier_standard_error_is": "from these cells' scatter", "chemical_potentials_against_the_elements_eV": {"C": 0.0, "V": -0.34, "Ni": -0.17}, "cells": [{"contact_face": "(013)", "contact_strains_percent": [0.7, 0.6], "area_angstrom2": 32.9, "formula": "C108Ni26V16", "electron_barrier_eV": 3.63, "hole_barrier_eV": 1.66, "interface_energy_J_per_m2": 2.98, "k_mesh": [6, 4, 1], "largest_force_eV_per_angstrom": 0.173, "relaxation_settled": true, "thickest_mixed_layer_angstrom": 0.0, "contact_atoms": 42, "contact_atoms_over_3.6_angstrom_from_the_semiconductors": 30, "structure_from_the_learned_potential": {"lattice_angstrom": [[-5.035, 0.0, 0.0], [1.259, -6.541, 0.0], [-1.277, 0.245, 32.747]], "species": ["V", "Ni", "Ni", "V", "Ni", "Ni", "Ni", "Ni", "Ni", "V", "V", "V", "C", "C", "C", "C", "C", "C", "C", "C", "C", "C", "C", "C", "C", "C", "C", "C", "C", "C", "C", "C", "C", "C", "C", "C", "C", "C", "C", "C", "C", "C", "C", "C", "C", "C", "C", "C", "C", "C", "C", "C", "C", "C", "C", "C", "C", "C", "C", "C", "C", "C", "C", "C", "C", "C", "C", "C", "C", "C", "C", "C", "C", "C", "C", "C", "C", "C", "C", "C", "C", "C", "C", "C", "C", "C", "C", "C", "C", "C", "C", "C", "C", "C", "C", "C", "C", "C", "C", "C", "C", "C", "C", "C", "C", "C", "C", "C", "C", "C", "C", "C", "C", "C", "C", "C", "C", "C", "C", "C", "V", "V", "V", "Ni", "Ni", "Ni", "Ni", "Ni", "V", "Ni", "Ni", "V", "Ni", "Ni", "V", "V", "Ni", "Ni", "Ni", "Ni", "V", "V", "Ni", "Ni", "Ni", "Ni", "V", "V", "Ni", "Ni"], "cartesian_positions_angstrom": [[-1.252, -3.38, -12.371], [0.007, -1.193, -12.316], [-2.515, -1.2, -12.304], [-3.769, -3.411, -12.32], [-2.503, -5.584, -12.248], [-0.001, -5.587, -12.245], [-3.771, -4.734, -10.327], [-0.0, -2.701, -10.334], [-2.492, -2.702, -10.323], [-3.779, -0.558, -10.263], [-1.258, -0.574, -10.256], [-1.253, -4.96, -10.119], [-0.007, -1.456, -8.498], [-2.53, -1.462, -8.499], [-3.788, -3.656, -8.492], [-0.015, -5.819, -8.461], [-2.515, -5.814, -8.466], [-1.268, -3.646, -8.455], [-2.534, -2.928, -8.003], [-0.006, -2.926, -7.999], [-1.275, -0.738, -7.996], [-3.783, -0.731, -8.001], [-3.784, -5.095, -7.984], [-1.265, -5.098, -7.951], [-0.002, -2.91, -6.42], [-2.53, -2.91, -6.423], [-3.782, -5.093, -6.416], [-1.263, -0.733, -6.416], [-3.787, -0.728, -6.424], [-1.264, -5.088, -6.405], [-2.529, -4.363, -5.91], [-3.784, -2.182, -5.912], [-3.784, -6.543, -5.91], [-1.268, -6.546, -5.916], [-1.267, -2.19, -5.917], [-0.001, -4.364, -5.908], [-2.523, -4.358, -4.369], [-3.78, -2.18, -4.367], [-2.523, -0.004, -4.37], [-0.003, 0.0, -4.366], [-0.001, -4.363, -4.364], [-1.263, -2.182, -4.367], [-0.005, -1.454, -3.856], [-0.006, -5.818, -3.857], [-2.522, -1.454, -3.856], [-2.52, -5.814, -3.854], [-3.782, -3.634, -3.854], [-1.26, -3.637, -3.856], [0.0, -1.454, -2.313], [0.0, -5.814, -2.313], [-2.518, -1.454, -2.313], [-2.518, -5.814, -2.313], [-3.777, -3.634, -2.313], [-1.259, -3.634, -2.313], [-3.777, -0.727, -1.799], [-3.777, -5.088, -1.799], [-1.259, -0.727, -1.799], [-1.259, -5.088, -1.799], [-2.518, -2.907, -1.799], [0.0, -2.907, -1.799], [-3.777, -0.727, -0.257], [-3.777, -5.088, -0.257], [-1.259, -0.727, -0.257], [-1.259, -5.088, -0.257], [-2.518, -2.907, -0.257], [0.0, -2.907, -0.257], [-2.518, 0.0, 0.257], [-2.518, -4.361, 0.257], [0.0, 0.0, 0.257], [0.0, -4.361, 0.257], [-1.259, -2.18, 0.257], [-3.777, -2.18, 0.257], [-2.518, 0.0, 1.799], [-2.518, -4.361, 1.799], [0.0, 0.0, 1.799], [0.0, -4.361, 1.799], [-1.259, -2.18, 1.799], [-3.777, -2.18, 1.799], [0.0, -5.814, 2.313], [-1.259, -3.634, 2.313], [-2.518, -5.814, 2.313], [-3.777, -3.634, 2.313], [0.0, -1.454, 2.313], [-2.518, -1.454, 2.313], [-0.002, -5.813, 3.854], [-1.259, -3.633, 3.857], [-2.52, -5.82, 3.858], [-3.779, -3.639, 3.86], [-0.002, -1.458, 3.853], [-2.516, -1.453, 3.851], [-0.003, -2.908, 4.367], [-1.262, -5.085, 4.363], [-3.778, -0.736, 4.371], [-1.258, -0.727, 4.366], [-3.778, -5.093, 4.374], [-2.519, -2.904, 4.363], [-1.259, -5.09, 5.91], [-1.257, -0.733, 5.905], [-3.781, -0.736, 5.917], [-0.004, -2.908, 5.911], [-3.783, -5.086, 5.922], [-2.519, -2.909, 5.911], [-1.257, -6.546, 6.403], [-0.009, -4.36, 6.422], [-0.003, -0.004, 6.415], [-1.257, -2.183, 6.425], [-3.781, -2.191, 6.426], [-2.516, -4.364, 6.422], [-1.26, -6.533, 7.952], [1.256, -6.541, 7.983], [-0.005, -4.366, 8.0], [-1.252, -2.17, 8.004], [-2.516, -4.366, 8.001], [-3.787, -2.17, 8.004], [-2.518, -1.447, 8.449], [-2.514, -5.824, 8.461], [-0.008, -5.823, 8.462], [-1.26, -3.638, 8.494], [-0.002, -1.438, 8.493], [-3.779, -3.642, 8.497], [-2.526, -0.132, 10.118], [-0.006, -4.534, 10.262], [-2.524, -4.517, 10.258], [-1.285, -2.383, 10.33], [-3.774, -2.385, 10.338], [-0.007, -0.352, 10.331], [-0.016, -6.047, 12.249], [-2.517, -6.044, 12.248], [-0.01, -1.678, 12.321], [-1.264, -3.888, 12.306], [-3.786, -3.896, 12.316], [-2.526, -1.716, 12.375], [-2.525, -3.127, 14.334], [-0.01, -3.127, 14.334], [-1.269, -5.318, 14.325], [-3.787, -5.308, 14.356], [-3.791, -0.945, 14.352], [-1.263, -0.945, 14.353], [-2.529, -0.237, 16.376], [-0.009, -0.236, 16.381], [-1.268, -2.422, 16.377], [-3.79, -2.424, 16.373], [-2.527, -4.607, 16.373], [-0.011, -4.608, 16.367], [-1.264, -3.898, 18.397], [-3.792, -3.898, 18.396], [-0.012, -6.08, 18.392], [-2.53, -6.069, 18.424], [-2.531, -1.718, 18.415], [-0.011, -1.716, 18.415]]}, "structure_relaxed_in_r2scan": {"lattice_angstrom": [[-5.035, 0.0, 0.0], [1.259, -6.541, 0.0], [-1.285, 0.535, 32.774]], "species": ["V", "Ni", "Ni", "V", "Ni", "Ni", "Ni", "Ni", "Ni", "V", "V", "V", "C", "C", "C", "C", "C", "C", "C", "C", "C", "C", "C", "C", "C", "C", "C", "C", "C", "C", "C", "C", "C", "C", "C", "C", "C", "C", "C", "C", "C", "C", "C", "C", "C", "C", "C", "C", "C", "C", "C", "C", "C", "C", "C", "C", "C", "C", "C", "C", "C", "C", "C", "C", "C", "C", "C", "C", "C", "C", "C", "C", "C", "C", "C", "C", "C", "C", "C", "C", "C", "C", "C", "C", "C", "C", "C", "C", "C", "C", "C", "C", "C", "C", "C", "C", "C", "C", "C", "C", "C", "C", "C", "C", "C", "C", "C", "C", "C", "C", "C", "C", "C", "C", "C", "C", "C", "C", "C", "C", "V", "V", "V", "Ni", "Ni", "Ni", "Ni", "Ni", "V", "Ni", "Ni", "V", "Ni", "Ni", "V", "V", "Ni", "Ni", "Ni", "Ni", "V", "V", "Ni", "Ni", "Ni", "Ni", "V", "V", "Ni", "Ni"], "cartesian_positions_angstrom": [[-1.245, -3.558, -12.393], [0.005, -1.376, -12.319], [-2.514, -1.382, -12.294], [-3.763, -3.586, -12.318], [-2.5, -5.755, -12.249], [-0.002, -5.761, -12.244], [-3.782, -4.949, -10.255], [-0.028, -2.867, -10.268], [-2.453, -2.881, -10.263], [-3.771, -0.692, -10.276], [-1.257, -0.7, -10.286], [-1.263, -5.049, -10.18], [0.006, -1.46, -8.504], [-2.519, -1.463, -8.504], [-3.781, -3.657, -8.475], [-0.003, -5.824, -8.492], [-2.517, -5.824, -8.49], [-1.263, -3.625, -8.476], [-2.527, -2.918, -7.977], [-0.0, -2.918, -7.978], [-1.26, -0.737, -7.991], [-3.774, -0.736, -7.989], [-3.777, -5.1, -7.975], [-1.26, -5.104, -7.982], [0.0, -2.907, -6.418], [-2.523, -2.909, -6.417], [-3.777, -5.09, -6.416], [-1.261, -0.734, -6.427], [-3.78, -0.732, -6.422], [-1.257, -5.089, -6.42], [-2.516, -4.365, -5.912], [-3.779, -2.184, -5.907], [-3.78, -6.544, -5.915], [-1.26, -6.548, -5.92], [-1.262, -2.185, -5.91], [-0.001, -4.362, -5.912], [-2.516, -4.365, -4.368], [-3.778, -2.183, -4.363], [-2.518, 0.0, -4.37], [0.0, -0.003, -4.368], [-0.001, -4.362, -4.368], [-1.26, -2.182, -4.366], [-0.002, -1.455, -3.854], [0.0, -5.816, -3.856], [-2.518, -1.454, -3.856], [-2.518, -5.818, -3.855], [-3.775, -3.64, -3.854], [-1.26, -3.637, -3.854], [0.0, -1.454, -2.313], [0.0, -5.814, -2.313], [-2.518, -1.454, -2.313], [-2.518, -5.814, -2.313], [-3.777, -3.634, -2.313], [-1.259, -3.634, -2.313], [-3.777, -0.727, -1.799], [-3.777, -5.088, -1.799], [-1.259, -0.727, -1.799], [-1.259, -5.088, -1.799], [-2.518, -2.907, -1.799], [0.0, -2.907, -1.799], [-3.777, -0.727, -0.257], [-3.777, -5.088, -0.257], [-1.259, -0.727, -0.257], [-1.259, -5.088, -0.257], [-2.518, -2.907, -0.257], [0.0, -2.907, -0.257], [-2.518, 0.0, 0.257], [-2.518, -4.361, 0.257], [0.0, 0.0, 0.257], [0.0, -4.361, 0.257], [-1.259, -2.18, 0.257], [-3.777, -2.18, 0.257], [-2.518, 0.0, 1.799], [-2.518, -4.361, 1.799], [0.0, 0.0, 1.799], [0.0, -4.361, 1.799], [-1.259, -2.18, 1.799], [-3.777, -2.18, 1.799], [0.0, -5.814, 2.313], [-1.259, -3.634, 2.313], [-2.518, -5.814, 2.313], [-3.777, -3.634, 2.313], [0.0, -1.454, 2.313], [-2.518, -1.454, 2.313], [0.001, -5.815, 3.856], [-1.259, -3.633, 3.856], [-2.518, -5.814, 3.856], [-3.774, -3.632, 3.854], [0.0, -1.451, 3.854], [-2.517, -1.452, 3.855], [0.002, -2.907, 4.364], [-1.258, -5.089, 4.368], [-3.775, -0.727, 4.367], [-1.258, -0.727, 4.37], [-3.777, -5.084, 4.366], [-2.516, -2.906, 4.37], [-1.258, -5.086, 5.918], [-1.255, -0.724, 5.914], [-3.778, -0.728, 5.911], [0.002, -2.909, 5.908], [-3.775, -5.087, 5.913], [-2.516, -2.905, 5.915], [-1.26, -6.546, 6.418], [0.001, -4.361, 6.424], [0.004, 0.004, 6.422], [-1.253, -2.181, 6.416], [-3.779, -2.183, 6.42], [-2.517, -4.359, 6.425], [-1.26, -6.536, 7.98], [1.259, -6.535, 7.979], [-0.003, -4.357, 7.991], [-1.253, -2.176, 7.976], [-2.516, -4.353, 7.991], [-3.781, -2.175, 7.979], [-2.516, -1.472, 8.478], [-2.514, -5.808, 8.489], [-0.004, -5.812, 8.488], [-1.256, -3.63, 8.505], [-0.0, -1.438, 8.477], [-3.783, -3.633, 8.506], [-2.515, -0.052, 10.178], [-0.006, -4.41, 10.276], [-2.522, -4.403, 10.285], [-1.326, -2.225, 10.267], [-3.749, -2.238, 10.272], [0.003, -0.161, 10.253], [-0.018, -5.904, 12.25], [-2.517, -5.898, 12.244], [-0.015, -1.532, 12.318], [-1.264, -3.735, 12.294], [-3.783, -3.74, 12.32], [-2.532, -1.56, 12.394], [-2.528, -3.0, 14.351], [-0.017, -2.988, 14.33], [-1.266, -5.189, 14.32], [-3.784, -5.176, 14.365], [-3.792, -0.814, 14.357], [-1.26, -0.817, 14.364], [-2.537, -0.11, 16.382], [-0.014, -0.112, 16.396], [-1.27, -2.295, 16.398], [-3.792, -2.304, 16.377], [-2.525, -4.49, 16.392], [-0.013, -4.488, 16.378], [-1.271, -3.78, 18.416], [-3.802, -3.778, 18.409], [-0.019, -5.959, 18.409], [-2.537, -5.947, 18.454], [-2.535, -1.595, 18.425], [-0.01, -1.607, 18.447]]}}, {"contact_face": "(110)", "contact_strains_percent": [0.7, 0.2], "area_angstrom2": 32.9, "formula": "C132Ni28V14", "electron_barrier_eV": 4.44, "hole_barrier_eV": 0.86, "interface_energy_J_per_m2": 3.32, "k_mesh": [6, 4, 1], "largest_force_eV_per_angstrom": 0.227, "relaxation_settled": true, "thickest_mixed_layer_angstrom": 0.0, "contact_atoms": 42, "contact_atoms_over_3.6_angstrom_from_the_semiconductors": 30, "structure_from_the_learned_potential": {"lattice_angstrom": [[0.0, 4.361, 0.0], [-7.553, 0.0, 0.0], [2.516, 1.08, 37.317]], "species": ["V", "V", "Ni", "Ni", "Ni", "Ni", "V", "V", "Ni", "Ni", "Ni", "Ni", "C", "C", "C", "C", "C", "C", "C", "C", "C", "C", "C", "C", "C", "C", "C", "C", "C", "C", "C", "C", "C", "C", "C", "C", "C", "C", "C", "C", "C", "C", "C", "C", "C", "C", "C", "C", "C", "C", "C", "C", "C", "C", "C", "C", "C", "C", "C", "C", "C", "C", "C", "C", "C", "C", "C", "C", "C", "C", "C", "C", "C", "C", "C", "C", "C", "C", "C", "C", "C", "C", "C", "C", "C", "C", "C", "C", "C", "C", "C", "C", "C", "C", "C", "C", "C", "C", "C", "C", "C", "C", "C", "C", "C", "C", "C", "C", "C", "C", "C", "C", "C", "C", "C", "C", "C", "C", "C", "C", "C", "C", "C", "C", "C", "C", "C", "C", "C", "C", "C", "C", "C", "C", "C", "C", "C", "C", "C", "C", "C", "C", "C", "C", "Ni", "Ni", "Ni", "Ni", "V", "V", "Ni", "Ni", "Ni", "Ni", "V", "V", "V", "V", "Ni", "Ni", "Ni", "Ni", "V", "V", "Ni", "Ni", "Ni", "Ni", "V", "V", "Ni", "Ni", "Ni", "Ni"], "cartesian_positions_angstrom": [[-1.265, 3.732, -14.587], [-5.042, 1.552, -14.586], [-6.32, 3.733, -14.574], [-2.543, 1.552, -14.574], [-3.763, 3.734, -14.572], [-7.539, 1.554, -14.572], [-5.046, 0.01, -12.541], [-1.27, 2.19, -12.542], [-2.551, 0.09, -12.513], [-6.328, 2.27, -12.512], [-7.528, 0.088, -12.514], [-3.751, 2.268, -12.512], [-2.508, 0.008, -10.527], [-6.29, 2.194, -10.523], [-3.78, 2.199, -10.522], [0.005, 0.011, -10.529], [-5.032, 4.37, -10.496], [-1.261, 2.19, -10.495], [-3.769, 0.738, -10.039], [-2.516, 2.92, -10.036], [-7.554, 2.918, -10.044], [-6.29, 0.738, -10.033], [-1.252, 0.738, -10.035], [-5.037, 2.922, -10.029], [-3.774, 0.733, -8.46], [-6.293, 0.732, -8.459], [-2.529, 2.916, -8.468], [-5.04, 2.906, -8.462], [-7.55, 2.91, -8.469], [-1.261, 0.726, -8.464], [-5.038, 1.46, -7.956], [-2.517, 1.462, -7.961], [0.003, 1.454, -7.955], [-3.782, 3.636, -7.957], [-6.296, 3.636, -7.955], [-1.266, 3.633, -7.955], [-5.044, 1.453, -6.414], [-0.004, 1.456, -6.41], [-2.522, 1.453, -6.416], [-3.781, 3.631, -6.41], [-6.296, 3.633, -6.412], [-1.258, 3.629, -6.411], [-6.299, 2.182, -5.902], [-3.783, 2.176, -5.898], [-2.516, -0.003, -5.902], [-5.04, 0.0, -5.9], [-1.265, 2.179, -5.897], [-0.003, -0.002, -5.907], [-6.295, 2.182, -4.366], [-3.78, 2.174, -4.363], [-1.263, 2.181, -4.359], [-5.033, -0.002, -4.359], [-2.517, 4.361, -4.359], [-0.0, 4.364, -4.368], [-3.774, 0.725, -3.849], [-5.035, 2.905, -3.847], [-1.258, 0.727, -3.852], [-2.525, 2.906, -3.852], [-6.296, 0.728, -3.857], [-7.554, 2.911, -3.852], [-3.777, 0.727, -2.313], [-5.036, 2.907, -2.313], [-1.259, 0.727, -2.313], [-2.518, 2.907, -2.313], [-6.294, 0.727, -2.313], [-7.553, 2.907, -2.313], [-2.518, 1.454, -1.799], [-3.777, 3.634, -1.799], [0.0, 1.454, -1.799], [-1.259, 3.634, -1.799], [-5.036, 1.454, -1.799], [-6.294, 3.634, -1.799], [-2.518, 1.454, -0.257], [-3.777, 3.634, -0.257], [0.0, 1.454, -0.257], [-1.259, 3.634, -0.257], [-5.036, 1.454, -0.257], [-6.294, 3.634, -0.257], [-1.259, 2.18, 0.257], [-2.518, 4.361, 0.257], [-6.294, 2.18, 0.257], [0.0, 4.361, 0.257], [-3.777, 2.18, 0.257], [-5.036, 4.361, 0.257], [-1.259, 2.18, 1.799], [-2.518, 4.361, 1.799], [-6.294, 2.18, 1.799], [0.0, 4.361, 1.799], [-3.777, 2.18, 1.799], [-5.036, 4.361, 1.799], [0.0, 2.907, 2.313], [-1.259, 0.727, 2.313], [-5.036, 2.907, 2.313], [-6.294, 0.727, 2.313], [-2.518, 2.907, 2.313], [-3.777, 0.727, 2.313], [-0.003, 2.905, 3.85], [-1.261, 0.728, 3.852], [-5.035, 2.907, 3.852], [-6.294, 0.73, 3.853], [-2.517, 2.908, 3.853], [-3.774, 0.73, 3.854], [-5.035, 1.454, 4.369], [-2.516, 1.456, 4.369], [-6.297, 3.634, 4.363], [-1.258, 3.636, 4.367], [-0.001, 1.453, 4.364], [-3.776, 3.635, 4.37], [-5.037, 1.452, 5.908], [-2.514, 1.453, 5.902], [-1.262, 3.631, 5.906], [-6.294, 3.631, 5.903], [0.002, 1.456, 5.9], [-3.778, 3.637, 5.909], [-1.257, 2.177, 6.418], [-6.294, 2.18, 6.418], [-5.038, 4.36, 6.42], [-7.555, 0.002, 6.414], [-2.519, 4.365, 6.417], [-3.773, 2.179, 6.408], [-6.298, 2.177, 7.96], [-5.035, 4.367, 7.962], [-7.556, -0.002, 7.964], [-1.252, 2.177, 7.96], [-3.775, 2.176, 7.957], [-2.52, 4.359, 7.961], [-3.78, 0.724, 8.463], [-6.294, 0.73, 8.467], [-2.513, 2.907, 8.467], [-1.26, 0.723, 8.474], [0.001, 2.904, 8.468], [-5.032, 2.906, 8.461], [-2.507, 2.907, 10.041], [-3.784, 0.724, 10.035], [-6.305, 0.727, 10.036], [0.002, 2.9, 10.039], [-1.254, 0.721, 10.049], [-5.03, 2.901, 10.043], [-6.296, 3.635, 10.494], [-2.522, 1.45, 10.492], [0.0, 1.45, 10.536], [-1.248, 3.63, 10.533], [-5.044, 1.444, 10.526], [-3.768, 3.632, 10.526], [-1.236, 3.544, 12.516], [-0.036, 1.363, 12.518], [-5.013, 1.364, 12.514], [-3.812, 3.544, 12.515], [-6.3, 3.616, 12.547], [-2.524, 1.435, 12.546], [-1.246, 2.076, 14.575], [-3.802, 2.076, 14.574], [-0.026, 4.256, 14.575], [-5.023, 4.256, 14.575], [-6.301, 2.073, 14.595], [-2.525, 4.254, 14.594], [-2.525, 2.801, 16.602], [-6.301, 0.621, 16.602], [-5.037, 2.782, 16.628], [-1.261, 0.602, 16.628], [-0.011, 2.782, 16.628], [-3.788, 0.602, 16.628], [-2.525, 1.266, 18.66], [-6.302, 3.446, 18.66], [-5.041, 1.266, 18.661], [-1.264, 3.447, 18.661], [-0.008, 1.266, 18.661], [-3.785, 3.447, 18.661], [-2.525, 4.09, 20.718], [-6.302, 1.909, 20.718], [-5.039, 4.111, 20.693], [-1.263, 1.93, 20.693], [-0.011, 4.111, 20.694], [-3.788, 1.93, 20.694]]}, "structure_relaxed_in_r2scan": {"lattice_angstrom": [[0.0, 4.361, 0.0], [-7.553, 0.0, 0.0], [2.515, 1.007, 37.267]], "species": ["V", "V", "Ni", "Ni", "Ni", "Ni", "V", "V", "Ni", "Ni", "Ni", "Ni", "C", "C", "C", "C", "C", "C", "C", "C", "C", "C", "C", "C", "C", "C", "C", "C", "C", "C", "C", "C", "C", "C", "C", "C", "C", "C", "C", "C", "C", "C", "C", "C", "C", "C", "C", "C", "C", "C", "C", "C", "C", "C", "C", "C", "C", "C", "C", "C", "C", "C", "C", "C", "C", "C", "C", "C", "C", "C", "C", "C", "C", "C", "C", "C", "C", "C", "C", "C", "C", "C", "C", "C", "C", "C", "C", "C", "C", "C", "C", "C", "C", "C", "C", "C", "C", "C", "C", "C", "C", "C", "C", "C", "C", "C", "C", "C", "C", "C", "C", "C", "C", "C", "C", "C", "C", "C", "C", "C", "C", "C", "C", "C", "C", "C", "C", "C", "C", "C", "C", "C", "C", "C", "C", "C", "C", "C", "C", "C", "C", "C", "C", "C", "Ni", "Ni", "Ni", "Ni", "V", "V", "Ni", "Ni", "Ni", "Ni", "V", "V", "V", "V", "Ni", "Ni", "Ni", "Ni", "V", "V", "Ni", "Ni", "Ni", "Ni", "V", "V", "Ni", "Ni", "Ni", "Ni"], "cartesian_positions_angstrom": [[-1.267, 3.92, -14.608], [-5.044, 1.74, -14.608], [-6.311, 3.899, -14.545], [-2.535, 1.718, -14.545], [-3.777, 3.9, -14.544], [-7.554, 1.719, -14.544], [-5.044, 0.308, -12.499], [-1.268, 2.488, -12.499], [-2.558, 0.283, -12.527], [-6.335, 2.464, -12.528], [-7.525, 0.282, -12.527], [-3.749, 2.463, -12.528], [-2.511, 0.01, -10.543], [-6.286, 2.193, -10.545], [-3.779, 2.192, -10.546], [-0.005, 0.01, -10.543], [-5.036, 4.357, -10.486], [-1.256, 2.176, -10.487], [-3.774, 0.737, -10.057], [-2.518, 2.915, -10.055], [-7.548, 2.915, -10.054], [-6.297, 0.739, -10.054], [-1.259, 0.733, -10.042], [-5.031, 2.912, -10.045], [-3.775, 0.727, -8.476], [-6.295, 0.728, -8.473], [-2.527, 2.91, -8.474], [-5.043, 2.905, -8.473], [-7.555, 2.909, -8.474], [-1.256, 0.722, -8.47], [-5.035, 1.455, -7.97], [-2.518, 1.454, -7.974], [0.002, 1.456, -7.971], [-3.784, 3.634, -7.968], [-6.3, 3.636, -7.97], [-1.264, 3.632, -7.972], [-5.038, 1.45, -6.422], [-0.002, 1.453, -6.423], [-2.521, 1.451, -6.425], [-3.781, 3.633, -6.42], [-6.297, 3.633, -6.422], [-1.261, 3.628, -6.424], [-6.296, 2.179, -5.912], [-3.779, 2.178, -5.911], [-2.52, -0.003, -5.912], [-5.04, -0.002, -5.912], [-1.262, 2.176, -5.91], [-0.003, -0.001, -5.912], [-6.296, 2.179, -4.367], [-3.778, 2.179, -4.367], [-1.26, 2.177, -4.368], [-5.033, 0.001, -4.371], [-2.517, 4.362, -4.368], [-0.001, 4.36, -4.368], [-3.776, 0.726, -3.854], [-5.037, 2.91, -3.855], [-1.259, 0.726, -3.853], [-2.517, 2.908, -3.856], [-6.292, 0.724, -3.856], [-7.556, 2.907, -3.855], [-3.777, 0.727, -2.313], [-5.036, 2.907, -2.313], [-1.259, 0.727, -2.313], [-2.518, 2.907, -2.313], [-6.294, 0.727, -2.313], [-7.553, 2.907, -2.313], [-2.518, 1.454, -1.799], [-3.777, 3.634, -1.799], [0.0, 1.454, -1.799], [-1.259, 3.634, -1.799], [-5.036, 1.454, -1.799], [-6.294, 3.634, -1.799], [-2.518, 1.454, -0.257], [-3.777, 3.634, -0.257], [0.0, 1.454, -0.257], [-1.259, 3.634, -0.257], [-5.036, 1.454, -0.257], [-6.294, 3.634, -0.257], [-1.259, 2.18, 0.257], [-2.518, 4.361, 0.257], [-6.294, 2.18, 0.257], [0.0, 4.361, 0.257], [-3.777, 2.18, 0.257], [-5.036, 4.361, 0.257], [-1.259, 2.18, 1.799], [-2.518, 4.361, 1.799], [-6.294, 2.18, 1.799], [0.0, 4.361, 1.799], [-3.777, 2.18, 1.799], [-5.036, 4.361, 1.799], [0.0, 2.907, 2.313], [-1.259, 0.727, 2.313], [-5.036, 2.907, 2.313], [-6.294, 0.727, 2.313], [-2.518, 2.907, 2.313], [-3.777, 0.727, 2.313], [0.001, 2.909, 3.854], [-1.257, 0.728, 3.854], [-5.034, 2.908, 3.856], [-6.295, 0.728, 3.855], [-2.517, 2.905, 3.855], [-3.777, 0.728, 3.855], [-5.036, 1.455, 4.369], [-2.516, 1.452, 4.369], [-6.294, 3.636, 4.37], [-1.259, 3.635, 4.367], [-0.0, 1.457, 4.368], [-3.774, 3.635, 4.369], [-5.034, 1.455, 5.912], [-2.518, 1.452, 5.912], [-1.256, 3.634, 5.911], [-6.291, 3.634, 5.914], [-0.002, 1.455, 5.911], [-3.776, 3.634, 5.913], [-1.261, 2.18, 6.423], [-6.294, 2.18, 6.421], [-5.033, 4.363, 6.423], [-7.551, 0.002, 6.423], [-2.516, 4.361, 6.424], [-3.775, 2.18, 6.422], [-6.293, 2.181, 7.969], [-5.037, 4.358, 7.971], [-7.548, -0.004, 7.971], [-1.263, 2.177, 7.972], [-3.774, 2.177, 7.969], [-2.516, 4.364, 7.972], [-3.78, 0.723, 8.474], [-6.293, 0.732, 8.476], [-2.519, 2.913, 8.475], [-1.252, 0.722, 8.478], [-0.004, 2.902, 8.476], [-5.03, 2.903, 8.476], [-2.521, 2.905, 10.047], [-3.777, 0.721, 10.055], [-6.294, 0.724, 10.047], [-0.006, 2.9, 10.056], [-1.252, 0.721, 10.058], [-5.037, 2.901, 10.057], [-6.298, 3.642, 10.489], [-2.514, 1.461, 10.488], [0.008, 1.447, 10.549], [-1.267, 3.626, 10.546], [-5.04, 1.446, 10.546], [-3.775, 3.627, 10.546], [-1.236, 3.344, 12.529], [-0.042, 1.163, 12.53], [-5.012, 1.164, 12.529], [-3.819, 3.343, 12.529], [-6.308, 3.31, 12.495], [-2.531, 1.129, 12.495], [-1.264, 1.907, 14.543], [-3.795, 1.908, 14.545], [-0.019, 4.088, 14.545], [-5.04, 4.087, 14.543], [-6.306, 1.886, 14.61], [-2.529, 4.066, 14.61], [-2.529, 2.688, 16.582], [-6.306, 0.508, 16.582], [-5.032, 2.683, 16.598], [-1.256, 0.502, 16.598], [-0.027, 2.682, 16.598], [-3.804, 0.502, 16.597], [-2.529, 1.229, 18.633], [-6.306, 3.41, 18.633], [-5.036, 1.229, 18.634], [-1.26, 3.41, 18.634], [-0.022, 1.229, 18.634], [-3.798, 3.41, 18.634], [-2.529, 4.126, 20.687], [-6.306, 1.945, 20.687], [-5.032, 4.133, 20.67], [-1.256, 1.952, 20.67], [-0.026, 4.133, 20.67], [-3.803, 1.953, 20.67]]}}, {"contact_face": "(110)", "contact_strains_percent": [0.7, 0.2], "area_angstrom2": 32.9, "formula": "C120Ni28V14", "electron_barrier_eV": 4.08, "hole_barrier_eV": 1.21, "interface_energy_J_per_m2": 3.18, "rough_electron_barriers_at_the_semiconductors_upper_and_lower_faces_from_the_field_in_its_middle_eV": [4.26, 3.91], "k_mesh": [6, 4, 1], "largest_force_eV_per_angstrom": 0.217, "relaxation_settled": false, "thickest_mixed_layer_angstrom": 0.0, "contact_atoms": 42, "contact_atoms_over_3.6_angstrom_from_the_semiconductors": 30, "structure_from_the_learned_potential": {"lattice_angstrom": [[0.0, 4.361, 0.0], [-7.553, 0.0, 0.0], [1.256, 1.091, 35.274]], "species": ["V", "V", "Ni", "Ni", "Ni", "Ni", "V", "V", "Ni", "Ni", "Ni", "Ni", "C", "C", "C", "C", "C", "C", "C", "C", "C", "C", "C", "C", "C", "C", "C", "C", "C", "C", "C", "C", "C", "C", "C", "C", "C", "C", "C", "C", "C", "C", "C", "C", "C", "C", "C", "C", "C", "C", "C", "C", "C", "C", "C", "C", "C", "C", "C", "C", "C", "C", "C", "C", "C", "C", "C", "C", "C", "C", "C", "C", "C", "C", "C", "C", "C", "C", "C", "C", "C", "C", "C", "C", "C", "C", "C", "C", "C", "C", "C", "C", "C", "C", "C", "C", "C", "C", "C", "C", "C", "C", "C", "C", "C", "C", "C", "C", "C", "C", "C", "C", "C", "C", "C", "C", "C", "C", "C", "C", "C", "C", "C", "C", "C", "C", "C", "C", "C", "C", "C", "C", "Ni", "Ni", "Ni", "Ni", "V", "V", "Ni", "Ni", "Ni", "Ni", "V", "V", "Ni", "Ni", "Ni", "Ni", "V", "V", "Ni", "Ni", "Ni", "Ni", "V", "V", "Ni", "Ni", "Ni", "Ni", "V", "V"], "cartesian_positions_angstrom": [[-1.263, 0.615, -14.602], [-5.04, 2.795, -14.602], [-6.317, 0.618, -14.581], [-2.54, 2.799, -14.581], [-3.763, 0.618, -14.58], [0.014, 2.798, -14.58], [-5.042, 4.333, -12.545], [-1.266, 2.152, -12.545], [-2.552, 4.266, -12.522], [-7.528, 4.266, -12.523], [-3.751, 2.086, -12.524], [-6.328, 2.086, -12.523], [-7.555, -0.002, -10.538], [-2.52, 4.365, -10.535], [-3.781, 2.181, -10.541], [-6.295, 2.174, -10.538], [-5.035, 4.365, -10.498], [-1.26, 2.181, -10.498], [-2.524, 2.909, -10.044], [0.004, 2.908, -10.041], [-3.776, 0.734, -10.038], [-5.04, 2.903, -10.05], [-1.258, 0.723, -10.047], [-6.301, 0.724, -10.039], [-2.52, 2.906, -8.475], [-7.551, 2.904, -8.476], [-5.036, 2.905, -8.478], [-3.777, 0.728, -8.472], [-1.253, 0.733, -8.473], [-6.29, 0.722, -8.471], [-2.522, 1.452, -7.971], [-1.258, 3.635, -7.98], [-3.773, 3.635, -7.976], [-5.034, 1.456, -7.964], [0.012, 1.454, -7.965], [-6.3, 3.628, -7.969], [-2.52, 1.453, -6.426], [-7.554, 1.457, -6.418], [-3.782, 3.635, -6.429], [-1.255, 3.626, -6.43], [-5.04, 1.46, -6.417], [-6.293, 3.636, -6.424], [-6.298, 2.184, -5.899], [-1.263, 2.176, -5.908], [-3.777, 2.183, -5.91], [-0.001, 0.0, -5.915], [-5.037, 0.005, -5.91], [-2.515, -0.003, -5.925], [-6.295, 2.177, -4.36], [-0.01, 4.36, -4.377], [-1.261, 2.185, -4.369], [-3.774, 2.179, -4.369], [-5.032, 0.0, -4.368], [-2.512, 4.357, -4.384], [-3.768, 0.722, -3.855], [-5.034, 2.904, -3.856], [-1.263, 0.729, -3.854], [-2.518, 2.911, -3.853], [-6.299, 0.72, -3.858], [-7.555, 2.909, -3.856], [-3.777, 0.727, -2.313], [-5.036, 2.907, -2.313], [-1.259, 0.727, -2.313], [-2.518, 2.907, -2.313], [-6.294, 0.727, -2.313], [-7.553, 2.907, -2.313], [-2.518, 1.454, -1.799], [-3.777, 3.634, -1.799], [0.0, 1.454, -1.799], [-1.259, 3.634, -1.799], [-5.036, 1.454, -1.799], [-6.294, 3.634, -1.799], [-2.518, 1.454, -0.257], [-3.777, 3.634, -0.257], [0.0, 1.454, -0.257], [-1.259, 3.634, -0.257], [-5.036, 1.454, -0.257], [-6.294, 3.634, -0.257], [-1.259, 2.18, 0.257], [-2.518, 4.361, 0.257], [-6.294, 2.18, 0.257], [0.0, 4.361, 0.257], [-3.777, 2.18, 0.257], [-5.036, 4.361, 0.257], [-1.259, 2.18, 1.799], [-2.518, 4.361, 1.799], [-6.294, 2.18, 1.799], [0.0, 4.361, 1.799], [-3.777, 2.18, 1.799], [-5.036, 4.361, 1.799], [0.0, 2.907, 2.313], [-1.259, 0.727, 2.313], [-5.036, 2.907, 2.313], [-6.294, 0.727, 2.313], [-2.518, 2.907, 2.313], [-3.777, 0.727, 2.313], [0.001, 2.903, 3.855], [-1.263, 0.721, 3.86], [-5.043, 2.898, 3.856], [-6.288, 0.726, 3.855], [-2.518, 2.902, 3.851], [-3.782, 0.73, 3.855], [0.002, 1.448, 4.371], [-1.261, 3.625, 4.368], [-6.296, 3.634, 4.369], [-3.779, 3.631, 4.358], [-2.524, 1.451, 4.365], [-5.034, 1.451, 4.374], [-1.262, 3.63, 5.909], [-6.305, 3.631, 5.909], [-2.512, 1.458, 5.906], [-7.557, 1.453, 5.92], [-5.033, 1.462, 5.91], [-3.783, 3.641, 5.905], [-1.262, 2.18, 6.421], [-3.771, 2.188, 6.41], [-6.29, 2.18, 6.414], [-0.007, 0.0, 6.415], [-5.05, 0.002, 6.405], [-2.516, 4.361, 6.411], [-6.297, 2.179, 7.985], [-1.26, 2.174, 7.99], [-3.777, 2.187, 7.986], [-5.037, 0.0, 7.982], [-7.554, 0.003, 7.987], [-2.513, 4.358, 7.987], [-7.554, 2.904, 8.441], [-3.775, 0.728, 8.439], [-6.297, 0.726, 8.478], [-2.519, 2.902, 8.477], [-1.254, 0.726, 8.482], [-5.036, 2.905, 8.475], [-6.269, 0.809, 10.464], [-2.492, 2.989, 10.463], [-1.294, 0.81, 10.466], [-5.07, 2.99, 10.464], [-7.558, 2.915, 10.492], [-3.781, 0.735, 10.491], [-2.506, 0.092, 12.522], [-6.282, 2.272, 12.522], [-5.061, 0.091, 12.523], [-1.284, 2.272, 12.524], [-0.007, 0.092, 12.542], [-3.783, 2.272, 12.541], [-2.52, 1.568, 14.574], [-6.297, 3.748, 14.574], [-5.047, 1.567, 14.575], [-1.271, 3.748, 14.575], [-0.007, 1.548, 14.552], [-3.784, 3.728, 14.551], [-2.523, 3.082, 16.607], [-6.299, 0.902, 16.607], [-5.045, 3.082, 16.608], [-1.268, 0.901, 16.608], [-0.007, 3.081, 16.61], [-3.784, 0.901, 16.61], [-2.52, 0.234, 18.641], [-6.296, 2.414, 18.641], [-5.048, 0.233, 18.642], [-1.272, 2.414, 18.642], [-0.008, 0.252, 18.665], [-3.784, 2.432, 18.665]]}, "structure_relaxed_in_r2scan": {"lattice_angstrom": [[0.0, 4.361, 0.0], [-7.553, 0.0, 0.0], [1.257, 2.508, 34.951]], "species": ["V", "V", "Ni", "Ni", "Ni", "Ni", "V", "V", "Ni", "Ni", "Ni", "Ni", "C", "C", "C", "C", "C", "C", "C", "C", "C", "C", "C", "C", "C", "C", "C", "C", "C", "C", "C", "C", "C", "C", "C", "C", "C", "C", "C", "C", "C", "C", "C", "C", "C", "C", "C", "C", "C", "C", "C", "C", "C", "C", "C", "C", "C", "C", "C", "C", "C", "C", "C", "C", "C", "C", "C", "C", "C", "C", "C", "C", "C", "C", "C", "C", "C", "C", "C", "C", "C", "C", "C", "C", "C", "C", "C", "C", "C", "C", "C", "C", "C", "C", "C", "C", "C", "C", "C", "C", "C", "C", "C", "C", "C", "C", "C", "C", "C", "C", "C", "C", "C", "C", "C", "C", "C", "C", "C", "C", "C", "C", "C", "C", "C", "C", "C", "C", "C", "C", "C", "C", "Ni", "Ni", "Ni", "Ni", "V", "V", "Ni", "Ni", "Ni", "Ni", "V", "V", "Ni", "Ni", "Ni", "Ni", "V", "V", "Ni", "Ni", "Ni", "Ni", "V", "V", "Ni", "Ni", "Ni", "Ni", "V", "V"], "cartesian_positions_angstrom": [[-1.256, -0.42, -14.394], [-5.032, 1.761, -14.394], [-6.282, -0.424, -14.376], [-2.506, 1.756, -14.376], [-3.783, -0.424, -14.376], [-0.006, 1.756, -14.377], [-5.033, 3.235, -12.292], [-1.256, 1.054, -12.292], [-2.529, 3.312, -12.383], [-7.539, 3.312, -12.383], [-3.762, 1.132, -12.383], [-6.305, 1.132, -12.383], [-7.552, -0.007, -10.552], [-2.519, 4.356, -10.552], [-3.774, 2.176, -10.551], [-6.296, 2.173, -10.551], [-5.035, 4.359, -10.506], [-1.26, 2.178, -10.506], [-2.516, 2.903, -10.042], [-0.001, 2.9, -10.043], [-3.778, 0.721, -10.043], [-5.035, 2.903, -10.044], [-1.258, 0.721, -10.043], [-6.294, 0.718, -10.043], [-2.519, 2.906, -8.477], [-7.552, 2.908, -8.477], [-5.035, 2.902, -8.474], [-3.774, 0.726, -8.477], [-1.259, 0.722, -8.474], [-6.296, 0.727, -8.477], [-2.518, 1.452, -7.968], [-1.26, 3.632, -7.968], [-3.776, 3.633, -7.968], [-5.035, 1.451, -7.97], [0.001, 1.454, -7.97], [-6.295, 3.634, -7.97], [-2.517, 1.452, -6.423], [-7.554, 1.453, -6.425], [-3.775, 3.632, -6.422], [-1.26, 3.634, -6.423], [-5.034, 1.454, -6.424], [-6.294, 3.634, -6.425], [-6.294, 2.181, -5.914], [-1.259, 2.18, -5.911], [-3.776, 2.18, -5.908], [-0.001, 0.001, -5.911], [-5.034, -0.0, -5.914], [-2.517, 0.0, -5.906], [-6.295, 2.178, -4.371], [0.001, 4.359, -4.369], [-1.257, 2.18, -4.369], [-3.777, 2.183, -4.366], [-5.035, 0.0, -4.372], [-2.518, 4.361, -4.364], [-3.778, 0.729, -3.854], [-5.038, 2.91, -3.854], [-1.257, 0.727, -3.855], [-2.516, 2.907, -3.854], [-6.294, 0.726, -3.854], [-7.552, 2.907, -3.853], [-3.777, 0.727, -2.313], [-5.036, 2.907, -2.313], [-1.259, 0.727, -2.313], [-2.518, 2.907, -2.313], [-6.294, 0.727, -2.313], [-7.553, 2.907, -2.313], [-2.518, 1.454, -1.799], [-3.777, 3.634, -1.799], [0.0, 1.454, -1.799], [-1.259, 3.634, -1.799], [-5.036, 1.454, -1.799], [-6.294, 3.634, -1.799], [-2.518, 1.454, -0.257], [-3.777, 3.634, -0.257], [0.0, 1.454, -0.257], [-1.259, 3.634, -0.257], [-5.036, 1.454, -0.257], [-6.294, 3.634, -0.257], [-1.259, 2.18, 0.257], [-2.518, 4.361, 0.257], [-6.294, 2.18, 0.257], [0.0, 4.361, 0.257], [-3.777, 2.18, 0.257], [-5.036, 4.361, 0.257], [-1.259, 2.18, 1.799], [-2.518, 4.361, 1.799], [-6.294, 2.18, 1.799], [0.0, 4.361, 1.799], [-3.777, 2.18, 1.799], [-5.036, 4.361, 1.799], [0.0, 2.907, 2.313], [-1.259, 0.727, 2.313], [-5.036, 2.907, 2.313], [-6.294, 0.727, 2.313], [-2.518, 2.907, 2.313], [-3.777, 0.727, 2.313], [0.0, 2.905, 3.855], [-1.258, 0.726, 3.855], [-5.034, 2.908, 3.855], [-6.293, 0.725, 3.855], [-2.516, 2.908, 3.856], [-3.776, 0.725, 3.855], [0.002, 1.451, 4.367], [-1.256, 3.635, 4.369], [-6.295, 3.633, 4.368], [-3.776, 3.633, 4.369], [-2.518, 1.454, 4.368], [-5.034, 1.454, 4.367], [-1.258, 3.629, 5.916], [-6.294, 3.631, 5.914], [-2.518, 1.451, 5.915], [-7.551, 1.452, 5.914], [-5.033, 1.45, 5.915], [-3.775, 3.634, 5.915], [-1.26, 2.174, 6.422], [-3.776, 2.183, 6.419], [-6.289, 2.176, 6.421], [0.0, 0.001, 6.419], [-5.038, -0.004, 6.421], [-2.513, 4.358, 6.421], [-6.295, 2.184, 7.989], [-1.26, 2.184, 7.99], [-3.777, 2.189, 8.0], [-5.035, 0.002, 7.989], [-7.554, 0.009, 8.001], [-2.518, 4.364, 7.989], [-7.554, 2.9, 8.432], [-3.777, 0.719, 8.432], [-6.292, 0.732, 8.493], [-2.516, 2.915, 8.494], [-1.262, 0.733, 8.493], [-5.038, 2.912, 8.494], [-6.268, 1.381, 10.424], [-2.491, 3.562, 10.424], [-1.284, 1.382, 10.424], [-5.06, 3.562, 10.424], [-7.552, 3.662, 10.328], [-3.774, 1.481, 10.328], [-2.521, 0.684, 12.418], [-6.298, 2.865, 12.418], [-5.03, 0.685, 12.417], [-1.253, 2.865, 12.418], [0.001, 0.684, 12.459], [-3.776, 2.865, 12.46], [-2.499, 2.126, 14.465], [-6.276, 4.306, 14.465], [-5.052, 2.125, 14.465], [-1.276, 4.306, 14.465], [0.001, 2.128, 14.459], [-3.776, 4.309, 14.459], [-2.503, 3.534, 16.502], [-6.279, 1.353, 16.502], [-5.049, 3.534, 16.502], [-1.272, 1.353, 16.502], [0.001, 3.529, 16.5], [-3.776, 1.348, 16.5], [-2.506, 0.592, 18.538], [-6.283, 2.772, 18.538], [-5.045, 0.592, 18.538], [-1.268, 2.772, 18.538], [0.001, 0.587, 18.532], [-3.776, 2.767, 18.532]]}}, {"contact_face": "(013)", "contact_strains_percent": [0.7, 0.6], "area_angstrom2": 32.9, "formula": "C120Ni26V16", "electron_barrier_eV": 3.7, "hole_barrier_eV": 1.6, "interface_energy_J_per_m2": 3.1, "rough_electron_barriers_at_the_semiconductors_upper_and_lower_faces_from_the_field_in_its_middle_eV": [3.79, 3.61], "k_mesh": [6, 4, 1], "largest_force_eV_per_angstrom": 0.269, "relaxation_settled": true, "thickest_mixed_layer_angstrom": 0.0, "contact_atoms": 42, "contact_atoms_over_3.6_angstrom_from_the_semiconductors": 30, "structure_from_the_learned_potential": {"lattice_angstrom": [[-5.035, 0.0, 0.0], [1.259, -6.541, 0.0], [-0.056, 1.55, 34.81]], "species": ["Ni", "V", "V", "Ni", "Ni", "Ni", "Ni", "Ni", "Ni", "V", "V", "V", "C", "C", "C", "C", "C", "C", "C", "C", "C", "C", "C", "C", "C", "C", "C", "C", "C", "C", "C", "C", "C", "C", "C", "C", "C", "C", "C", "C", "C", "C", "C", "C", "C", "C", "C", "C", "C", "C", "C", "C", "C", "C", "C", "C", "C", "C", "C", "C", "C", "C", "C", "C", "C", "C", "C", "C", "C", "C", "C", "C", "C", "C", "C", "C", "C", "C", "C", "C", "C", "C", "C", "C", "C", "C", "C", "C", "C", "C", "C", "C", "C", "C", "C", "C", "C", "C", "C", "C", "C", "C", "C", "C", "C", "C", "C", "C", "C", "C", "C", "C", "C", "C", "C", "C", "C", "C", "C", "C", "C", "C", "C", "C", "C", "C", "C", "C", "C", "C", "C", "C", "V", "V", "V", "Ni", "Ni", "Ni", "Ni", "Ni", "V", "Ni", "Ni", "V", "Ni", "Ni", "V", "V", "Ni", "Ni", "Ni", "Ni", "V", "V", "Ni", "Ni", "Ni", "Ni", "V", "V", "Ni", "Ni"], "cartesian_positions_angstrom": [[-1.196, -2.082, -12.324], [-1.18, -6.432, -12.351], [-3.719, -6.433, -12.342], [-3.716, -2.078, -12.286], [-2.437, -4.24, -12.284], [0.08, -4.252, -12.282], [-3.713, -0.565, -10.346], [-1.168, -5.02, -10.297], [-3.685, -5.014, -10.288], [-2.468, -2.793, -10.26], [0.016, -2.815, -10.252], [-1.209, -0.682, -10.102], [-3.772, -3.631, -8.486], [-1.254, -3.631, -8.484], [-2.521, -5.822, -8.484], [-2.51, -1.453, -8.464], [-0.01, -5.813, -8.457], [-0.004, -1.453, -8.456], [-2.515, -2.91, -7.989], [-1.27, -5.088, -7.989], [0.002, -2.904, -7.991], [-3.777, -0.728, -7.984], [-3.777, -5.096, -7.991], [-1.26, -0.729, -7.949], [-1.261, -5.084, -6.415], [-2.509, -2.91, -6.414], [0.002, -2.906, -6.424], [-3.778, -0.726, -6.414], [-3.782, -5.086, -6.416], [-1.261, -0.717, -6.402], [-0.001, -4.352, -5.912], [-3.771, -2.182, -5.914], [-1.252, -2.175, -5.912], [-2.521, -4.366, -5.911], [-3.774, -6.54, -5.91], [-1.267, -6.538, -5.907], [-0.002, -4.353, -4.368], [-3.77, -2.181, -4.367], [-1.26, -2.176, -4.368], [-2.512, -4.357, -4.363], [-3.777, -6.541, -4.367], [-1.256, -6.536, -4.366], [0.002, -1.457, -3.858], [0.0, -5.803, -3.858], [-2.516, -1.449, -3.858], [-2.517, -5.816, -3.85], [-3.776, -3.636, -3.858], [-1.257, -3.628, -3.854], [0.0, -1.454, -2.313], [0.0, -5.814, -2.313], [-2.518, -1.454, -2.313], [-2.518, -5.814, -2.313], [-3.777, -3.634, -2.313], [-1.259, -3.634, -2.313], [-3.777, -0.727, -1.799], [-3.777, -5.088, -1.799], [-1.259, -0.727, -1.799], [-1.259, -5.088, -1.799], [-2.518, -2.907, -1.799], [0.0, -2.907, -1.799], [-3.777, -0.727, -0.257], [-3.777, -5.088, -0.257], [-1.259, -0.727, -0.257], [-1.259, -5.088, -0.257], [-2.518, -2.907, -0.257], [0.0, -2.907, -0.257], [-2.518, 0.0, 0.257], [-2.518, -4.361, 0.257], [0.0, 0.0, 0.257], [0.0, -4.361, 0.257], [-1.259, -2.18, 0.257], [-3.777, -2.18, 0.257], [-2.518, 0.0, 1.799], [-2.518, -4.361, 1.799], [0.0, 0.0, 1.799], [0.0, -4.361, 1.799], [-1.259, -2.18, 1.799], [-3.777, -2.18, 1.799], [0.0, -5.814, 2.313], [-1.259, -3.634, 2.313], [-2.518, -5.814, 2.313], [-3.777, -3.634, 2.313], [0.0, -1.454, 2.313], [-2.518, -1.454, 2.313], [-0.001, -5.819, 3.852], [-1.256, -3.626, 3.855], [-2.516, -5.819, 3.853], [-3.773, -3.633, 3.854], [0.001, -1.453, 3.854], [-2.51, -1.455, 3.855], [-1.259, -5.085, 4.361], [-2.517, -2.908, 4.371], [-3.776, -5.089, 4.362], [-1.254, -0.726, 4.372], [-3.773, -0.73, 4.369], [0.006, -2.906, 4.368], [-1.258, -5.084, 5.901], [-2.512, -2.903, 5.912], [-3.772, -5.09, 5.905], [-1.249, -0.723, 5.912], [-0.009, -2.909, 5.906], [-3.767, -0.729, 5.911], [-1.25, -6.537, 6.426], [-3.781, -2.188, 6.413], [1.271, -6.539, 6.422], [-2.516, -4.358, 6.418], [-1.256, -2.175, 6.422], [0.003, -4.363, 6.42], [-3.783, -2.188, 7.96], [-1.249, -6.551, 7.975], [0.012, 0.002, 7.966], [-2.511, -4.362, 7.962], [-1.263, -2.186, 7.962], [0.008, -4.367, 7.972], [-2.522, -1.464, 8.464], [-2.504, -5.813, 8.48], [-1.252, -3.641, 8.47], [0.008, -5.819, 8.48], [-0.004, -1.454, 8.469], [-3.766, -3.641, 8.47], [-2.522, -1.449, 10.025], [-0.002, -1.466, 10.027], [-2.512, -5.819, 10.055], [-1.253, -3.645, 10.046], [-3.783, -3.644, 10.048], [0.004, -5.815, 10.056], [-3.786, -0.738, 10.525], [-1.255, -0.737, 10.52], [-2.517, -2.9, 10.522], [0.0, -2.916, 10.525], [-1.258, -5.088, 10.542], [-3.769, -5.087, 10.545], [-2.502, -1.38, 12.185], [-1.242, -3.562, 12.29], [-3.78, -3.543, 12.298], [-2.483, -5.68, 12.382], [0.017, -1.248, 12.358], [0.013, -5.679, 12.397], [-1.252, -2.008, 14.312], [-3.761, -2.005, 14.317], [-3.764, -6.384, 14.382], [-2.511, -4.172, 14.366], [0.013, -4.165, 14.379], [-1.248, -6.329, 14.443], [-1.25, -4.928, 16.398], [-3.765, -4.93, 16.395], [-2.508, -2.738, 16.378], [0.011, -2.75, 16.414], [-1.243, -0.567, 16.415], [-3.77, -0.567, 16.416], [-2.507, -1.284, 18.43], [0.012, -1.284, 18.437], [-2.509, -5.64, 18.436], [0.011, -5.638, 18.434], [-1.25, -3.45, 18.432], [-3.763, -3.45, 18.432], [-2.506, -4.173, 20.461], [0.012, -4.165, 20.445], [-3.764, -1.982, 20.476], [-1.248, -1.985, 20.469], [-1.249, -6.348, 20.467], [-3.767, -6.347, 20.469]]}, "structure_relaxed_in_r2scan": {"lattice_angstrom": [[-5.035, 0.0, 0.0], [1.259, -6.541, 0.0], [0.011, 1.593, 34.852]], "species": ["Ni", "V", "V", "Ni", "Ni", "Ni", "Ni", "Ni", "Ni", "V", "V", "V", "C", "C", "C", "C", "C", "C", "C", "C", "C", "C", "C", "C", "C", "C", "C", "C", "C", "C", "C", "C", "C", "C", "C", "C", "C", "C", "C", "C", "C", "C", "C", "C", "C", "C", "C", "C", "C", "C", "C", "C", "C", "C", "C", "C", "C", "C", "C", "C", "C", "C", "C", "C", "C", "C", "C", "C", "C", "C", "C", "C", "C", "C", "C", "C", "C", "C", "C", "C", "C", "C", "C", "C", "C", "C", "C", "C", "C", "C", "C", "C", "C", "C", "C", "C", "C", "C", "C", "C", "C", "C", "C", "C", "C", "C", "C", "C", "C", "C", "C", "C", "C", "C", "C", "C", "C", "C", "C", "C", "C", "C", "C", "C", "C", "C", "C", "C", "C", "C", "C", "C", "V", "V", "V", "Ni", "Ni", "Ni", "Ni", "Ni", "V", "Ni", "Ni", "V", "Ni", "Ni", "V", "V", "Ni", "Ni", "Ni", "Ni", "V", "V", "Ni", "Ni", "Ni", "Ni", "V", "V", "Ni", "Ni"], "cartesian_positions_angstrom": [[-1.262, -2.208, -12.336], [-1.247, -6.563, -12.355], [-3.805, -6.562, -12.357], [-3.777, -2.22, -12.322], [-2.523, -4.393, -12.264], [-0.009, -4.391, -12.273], [-3.793, -0.711, -10.355], [-1.246, -5.129, -10.228], [-3.788, -5.12, -10.224], [-2.49, -2.882, -10.292], [-0.014, -2.904, -10.288], [-1.271, -0.722, -10.135], [-3.775, -3.639, -8.505], [-1.262, -3.641, -8.503], [-2.519, -5.817, -8.478], [-2.517, -1.458, -8.485], [-0.002, -5.799, -8.475], [-0.005, -1.46, -8.487], [-2.519, -2.912, -7.991], [-1.264, -5.092, -7.972], [-0.002, -2.912, -7.992], [-3.779, -0.727, -7.992], [-3.774, -5.091, -7.972], [-1.261, -0.737, -7.972], [-1.262, -5.088, -6.416], [-2.52, -2.912, -6.424], [-0.0, -2.907, -6.426], [-3.779, -0.728, -6.425], [-3.777, -5.084, -6.416], [-1.259, -0.723, -6.416], [-0.003, -4.359, -5.911], [-3.777, -2.18, -5.916], [-1.262, -2.183, -5.92], [-2.519, -4.362, -5.907], [-3.774, -6.539, -5.913], [-1.263, -6.542, -5.912], [-0.003, -4.36, -4.368], [-3.777, -2.185, -4.368], [-1.259, -2.18, -4.37], [-2.518, -4.362, -4.364], [-3.78, -6.542, -4.368], [-1.259, -6.542, -4.368], [0.0, -1.454, -3.857], [-0.001, -5.814, -3.854], [-2.519, -1.454, -3.857], [-2.52, -5.818, -3.855], [-3.778, -3.637, -3.853], [-1.261, -3.633, -3.854], [0.0, -1.454, -2.313], [0.0, -5.814, -2.313], [-2.518, -1.454, -2.313], [-2.518, -5.814, -2.313], [-3.777, -3.634, -2.313], [-1.259, -3.634, -2.313], [-3.777, -0.727, -1.799], [-3.777, -5.088, -1.799], [-1.259, -0.727, -1.799], [-1.259, -5.088, -1.799], [-2.518, -2.907, -1.799], [0.0, -2.907, -1.799], [-3.777, -0.727, -0.257], [-3.777, -5.088, -0.257], [-1.259, -0.727, -0.257], [-1.259, -5.088, -0.257], [-2.518, -2.907, -0.257], [0.0, -2.907, -0.257], [-2.518, 0.0, 0.257], [-2.518, -4.361, 0.257], [0.0, 0.0, 0.257], [0.0, -4.361, 0.257], [-1.259, -2.18, 0.257], [-3.777, -2.18, 0.257], [-2.518, 0.0, 1.799], [-2.518, -4.361, 1.799], [0.0, 0.0, 1.799], [0.0, -4.361, 1.799], [-1.259, -2.18, 1.799], [-3.777, -2.18, 1.799], [0.0, -5.814, 2.313], [-1.259, -3.634, 2.313], [-2.518, -5.814, 2.313], [-3.777, -3.634, 2.313], [0.0, -1.454, 2.313], [-2.518, -1.454, 2.313], [-0.0, -5.812, 3.854], [-1.259, -3.632, 3.854], [-2.518, -5.822, 3.855], [-3.777, -3.64, 3.855], [-0.005, -1.461, 3.854], [-2.518, -1.454, 3.855], [-1.262, -5.087, 4.364], [-2.52, -2.908, 4.366], [-3.775, -5.093, 4.373], [-1.259, -0.726, 4.365], [-3.782, -0.735, 4.37], [0.002, -2.912, 4.374], [-1.261, -5.086, 5.907], [-2.515, -2.905, 5.908], [-3.777, -5.09, 5.915], [-1.263, -0.728, 5.907], [0.001, -2.91, 5.917], [-3.777, -0.727, 5.912], [-1.26, -6.54, 6.424], [-3.773, -2.181, 6.423], [1.255, -6.546, 6.424], [-2.519, -4.358, 6.422], [-1.258, -2.18, 6.424], [-0.002, -4.363, 6.428], [-3.776, -2.178, 7.97], [-1.259, -6.54, 7.97], [-0.001, -0.001, 7.966], [-2.519, -4.365, 7.968], [-1.256, -2.185, 7.971], [0.005, -4.36, 7.974], [-2.514, -1.451, 8.478], [-2.52, -5.817, 8.48], [-1.262, -3.639, 8.48], [0.001, -5.815, 8.478], [-0.001, -1.457, 8.474], [-3.77, -3.63, 8.48], [-2.517, -1.455, 10.044], [0.002, -1.468, 10.031], [-2.522, -5.818, 10.042], [-1.252, -3.65, 10.042], [-3.781, -3.646, 10.041], [0.002, -5.819, 10.04], [-3.79, -0.73, 10.539], [-1.242, -0.73, 10.538], [-2.515, -2.906, 10.565], [0.001, -2.924, 10.548], [-1.26, -5.098, 10.547], [-3.778, -5.089, 10.545], [-2.522, -1.444, 12.25], [-1.272, -3.621, 12.318], [-3.753, -3.606, 12.317], [-2.485, -5.799, 12.373], [-0.006, -1.341, 12.329], [0.003, -5.788, 12.361], [-1.254, -2.088, 14.332], [-3.773, -2.083, 14.331], [-3.765, -6.475, 14.385], [-2.515, -4.27, 14.361], [0.005, -4.275, 14.391], [-1.244, -6.434, 14.459], [-1.257, -5.015, 16.413], [-3.763, -5.024, 16.402], [-2.516, -2.824, 16.386], [0.004, -2.844, 16.434], [-1.25, -0.651, 16.435], [-3.777, -0.653, 16.438], [-2.507, -1.37, 18.456], [0.009, -1.373, 18.464], [-2.513, -5.72, 18.458], [0.009, -5.716, 18.452], [-1.257, -3.532, 18.458], [-3.769, -3.529, 18.453], [-2.509, -4.247, 20.484], [0.012, -4.242, 20.474], [-3.764, -2.066, 20.518], [-1.253, -2.071, 20.504], [-1.253, -6.418, 20.498], [-3.77, -6.42, 20.502]]}}], "notes_on_the_results": {"notes": ["the relaxation of cell 3 stopped before it had settled, so those values aren't a fully relaxed interface's", "the search could add or remove atoms at the chemical potentials given, as if from a reservoir, and the interface energy includes what that gained; had the two crystals been their only source, with pure elements left over, the same cells would give 3.27 J/m², or less if those elements reacted in turn"]}, "run_times": ["structure search with the learned potential PET-MAD, 8 runs (129 to 212 atoms): 685 to 1,838 s each on 16 vCPUs (AMD EPYC).", "r²SCAN relaxation in our DFT code, 4 runs (150 to 174 atoms): 336 to 510 s each on 16 vCPUs (AMD EPYC).", "r²SCAN single point in our DFT code (150 atoms): 1,184 s on 16 vCPUs (Intel Xeon).", "r²SCAN single point in our DFT code, 3 runs (162 to 174 atoms): 182 to 318 s each on 16 vCPUs (AMD EPYC, Intel Xeon)."]}